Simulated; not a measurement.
{"material": "amorphous Ti₇₀Zr₂₂Cu₈", "family": "amorphous metals", "design": {"base": "Ti", "second": "Zr", "second_percent": 22, "third": "Cu", "third_percent": 8, "fourth": null, "fourth_percent": 0}, "nominal_atomic_percent": {"Cu": 8.0, "Ti": 70.0, "Zr": 22.0}, "method": "The learned potential PET-MAD-S 1.6 cooled 6 melts of about 100 atoms (starting temperature 1500 to 1700 K) at 12 to 120 K/ps, with its pressure corrected to DFT's, to 45% of their starting temperature, and then to 300 K in a few ps. r²SCAN then relaxed each glass's atoms and volume at 0 K. So fast a quench leaves more disorder than a real glass has, and the composition may really crystallise or unmix. VASP then calculated the cells in r²SCAN at one k-point, without spin. A cell counts as relaxed if no force is over 0.15 eV/Å. For the moduli, our DFT code relaxed the atoms of each cell further, to a tolerance of 0.01 eV/Å, in r²SCAN at one k-point, at VASP's volume and with spin treated as in VASP. In the cells that gave moduli, atoms moved by up to 0.58 Å, so some of the moduli are of a slightly different structure from the other values'. Our DFT code then relaxed the atoms again under each of six strains, at ±1%. A cell gives no moduli if an atom then moves by over 0.15 Å. The cells that stay elastic may be stiffer than the others. A standard error from two or three cells can be far too small. One k-point is coarse for a metal, so a finer mesh could move the moduli either way. The moduli are Voigt's averages, an upper bound. Neighbours are counted within the mean of their solid-angle shells, and their means are over the atoms. The mean bond length averages each kind of bond's median. In the list of neighbours alone, the pairs of Zr with any metal are instead counted up to the first minimum in each pair's radial distribution function, pooled over our metallic glasses: 3.82 Å for Cu–Zr, 4.06 Å for Ti–Zr and 4.18 Å for Zr–Zr. Those minima are broad, and cutoffs that were 0.1 Å shorter would lower the count around Zr by 4%. The longest of those pairs needn't touch. The solid-angle shells leave out a large atom's furthest neighbours, so the mean coordination number is under this list's average of 12.9, and the mean bond length is shorter than it would be over this list's pairs. Counts up to those minima weren't in the check against measurements. The formation energy is from the elements' crystals and molecules, whose runs had their own cutoff and k-meshes, with no correction.", "check_against_measurements": {"summary": "Against measurements on amorphous metals, this method's mean error, and its root-mean-square error in a change, were: density 3% high and 9% (31 cases); Young's modulus 9% low and 17% (58 cases, and 2 with no value). Over amorphous materials of all sorts, they were 1% high and 2% for 50 bond lengths, and 1% high and 13% for 53 coordination numbers. No formation energy or thermal conductivity was compared. Magnetisations were compared almost only for alloys rich in Fe, Co and Ni. The spins start parallel, so a dilute alloy can keep a moment here and really be no ferromagnet, as Co₄₅Y₅₅ did, with 0.12 T. Moduli for which DFT relaxed the atoms under strain, as here, weren't compared with measurements. In those that were, a learned potential proposed how the atoms shift, which relaxes them less fully, and so gives stiffer values. So this record's method is probably further below measured moduli, on average, than that comparison shows.", "properties": {"density": {"bar": "missed, with an error in a change of 9%, against a bar of 5.5% and 80% for predicting no change", "least_change_taken_as_resolved": "10%"}, "Young's modulus": {"bar": "unchecked", "least_change_taken_as_resolved": "22%"}}}, "density_g_per_cm3": {"mean": 5.349, "standard_error": 0.001, "cells": 6}, "youngs_modulus_gpa": {"mean": 70.434, "standard_error": 3.909, "cells": 3}, "mean_coordination": {"mean": 12.077, "standard_error": 0.041, "cells": 6}, "mean_bond_length_angstrom": {"mean": 2.937, "standard_error": 0.003, "cells": 6}, "formation_energy_ev_per_atom": {"mean": 0.107, "standard_error": 0.002, "cells": 6}, "reuss_lower_bound_on_youngs_modulus_gpa": 67.481, "neighbours": {"Cu": {"Cu": {"number": 0.625, "median_distance_angstrom": 2.571}, "Ti": {"number": 7.375, "median_distance_angstrom": 2.755}, "Zr": {"number": 3.083, "median_distance_angstrom": 2.886}}, "Ti": {"Cu": {"number": 0.843, "median_distance_angstrom": 2.755}, "Ti": {"number": 8.281, "median_distance_angstrom": 2.883}, "Zr": {"number": 3.324, "median_distance_angstrom": 3.087}}, "Zr": {"Cu": {"number": 1.121, "median_distance_angstrom": 2.886}, "Ti": {"number": 10.576, "median_distance_angstrom": 3.087}, "Zr": {"number": 3.364, "median_distance_angstrom": 3.243}}}, "notes_on_the_results": {"remarks": ["5 of the 6 melts showed Bragg peaks at first, and ended amorphous only when cooled again, faster.", "Cell 1 gave no elastic constants. An atom moved by over 0.15 Å under a strain of 1%, which doesn't count as elastic.", "Cell 2 gave no elastic constants. An atom moved by over 0.15 Å under a strain of 1%, which doesn't count as elastic.", "Cell 5 gave no elastic constants. An atom moved by over 0.15 Å under a strain of 1%, which doesn't count as elastic."]}, "run_times": ["tight r²SCAN relaxation in our DFT code, 6 runs (100 atoms): 103 to 229 s each on 16 vCPUs (AMD EPYC, Intel Xeon).", "r²SCAN relaxations in our DFT code at a strain of each sign, 23 runs (100 atoms): 111 to 336 s each on 16 vCPUs (AMD EPYC, Intel Xeon)."]}